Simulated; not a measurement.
{"formula": "HfTi3N2", "space_group": "Amm2", "property": "optical response and colour of a metal", "method": {"name": "r²SCAN", "program": "dft", "known_error": "In our tests on 21 metals, its reflectance near 633 nm missed the measured one by 4 percentage points in the median, but by 19 to 28 in copper, TiN and AuAl₂, and in an earlier test by 38 in VN."}, "notes": ["The spectrum is that of independent particles, without local fields or spin–orbit coupling. The free electrons' damping isn't calculated, but taken as 0.1 eV. The transitions between bands are smeared by 0.1 eV, and their lifetimes, which would smooth peaks and dips, are left out.", "A reflectance is a flat surface's at normal incidence, and the colour is that of its mirror reflection in daylight. They and ε are means over polarisations. The film is free-standing and has that mean ε, and the sunlight is AM1.5G. The sphere is far smaller than the wavelength, and a value for a range is a mean over photon energy.", "The lowest plasmon is taken as the first energy at which ε₁ rises through zero with an ε₂ under 2, or under 5 if that zero is sharp. The strongest peak of energy loss can lie far higher. Over 8 eV ε₁ often grazes zero, so the plasmon can be many eV wide, and another zero could have counted. Its energy hasn't been tested against measurement."], "structure": {"cell": {"a": 3.086, "b": 6.994, "c": 7.258}, "sites": [["Hf", "2a", 0, 0, 0], ["Ti", "2a", 0, 0, 0.4114], ["Ti", "4e", 0.5, 0.2008, 0.7064], ["N", "2a", 0, 0, 0.698], ["N", "2b", 0.5, 0, 0.2186]], "relaxed_in": "r²SCAN", "starting_structure": "a calculated one from the Open Quantum Materials Database"}, "values": {"unscreened_plasma_energy_of_free_electrons_eV": 3.79, "least_unscreened_plasma_energy_over_polarisations_eV": 2.84, "polarisation_of_plasmon_and_onset": "along a", "lowest_plasmon_eV": 14.4, "interband_onset_eV": null, "reflectance_percent": {"450 nm": 48, "550 nm": 49, "633 nm": 48, "650 nm": 48}, "permittivity_at_633_nm": {"ε1": 4.8, "ε2": 18}, "interband_ε2": {"0.5 eV": 30, "0.75 eV": 28, "1 eV": 26, "1.25 eV": 21, "1.5 eV": 17, "2 eV": 18, "3 eV": 13, "5 eV": 9.1}, "colour_CIELAB": {"L*": 75, "a*": -1, "b*": 1, "C*": 1}, "sunlight_absorbed_by_an_opaque_piece_percent": 48, "daylight_through_a_10_nm_film_percent": 25, "width_of_hyperbolic_range_eV": 0.0, "absorption_of_a_small_sphere_in_water_um2_per_um3": {"400 to 700 nm": 15, "700 to 1350 nm": 6.6}, "mean_interband_ε2_from_800_to_2500_nm": 24}, "ground_state": {"method": "r²SCAN", "program": "dft", "energy_above_hull_meV_per_atom": 30, "magnetic_order": "none"}, "notes_on_the_results": {"notes": ["The free electrons' plasma energy is 3.79 eV (5.1 along a, 3.0 along b and 2.8 along c). The plasmon is given for light polarised along a, where the crystal conducts best. That polarisation's ε₁ first rises through zero at 1.50 eV, but with an ε₂ of 13 that is too damped to count as a plasmon. The lowest zero that is sharp, or has little loss, is the plasmon at 14.40 eV. By axis, the lowest plasmons are: none under 8 eV (a zero at 1.50 eV is too damped) along a, none under 8 eV (a zero at 0.52 eV is too damped) along b and 7.06 eV (a zero at 0.51 eV is too damped) along c.", "For light polarised along a, the ε₂ of the transitions between bands is already over 1 at 0.3 eV, the lowest energy that is looked at, so no onset is given. A clear window, in which it stays under 1 just above the plasmon, is looked for only where the plasmon lies under 5 eV.", "At 633 nm, depending on the polarisation, it reflects 45% along a, 51% along b and 49% along c, a contrast of 5 points by the unrounded values.", "The absorption of a small sphere of it in water has no strong, clear peak between 0.5 and 5 eV, but rises to 46 μm² per μm³ by 5 eV. The sphere's plasmon needs ε₁ near −3.5 and a small ε₂.", "From 2.68 eV to 4.06 eV, ε₁ is negative for one polarisation and positive for another, and that is the widest of several such stretches. But to count as hyperbolic it has to be larger in size than ε₂ in both, and no such range is 0.05 eV wide. Within that stretch it comes nearest at 3.28 eV, where ε is 2.8 + 7.8i along a, −3.8 + 11i along b and −2.2 + 13i along c."]}, "run_times": {"this_property": ["r²SCAN single point with independent-particle optics (6 atoms, 800 k-points, 46 empty bands): 48 min on 4 vCPUs (Intel Xeon)."]}}